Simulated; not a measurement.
{"formula": "Li2NbI6", "space_group": "R-3", "property": "a calculation that gave no result", "of": {"calculation": "magnetocrystalline anisotropy", "settings": {"functional": "r2SCAN", "self-consistent": false}}, "method": {"name": "magnetocrystalline anisotropy, for the crystal as relaxed in r²SCAN+rVV10", "program": "dft"}, "notes": ["The remaining notes are on the crystal's structure and ground state.", "Without a U, the gap in r²SCAN+rVV10 of a compound with moments on an open d shell can be several times too narrow.", "r²SCAN+rVV10 can choose the wrong magnetic order, or give one to a crystal that really has none."], "caution": "The crystal's structure or ground state is in some doubt; see the notes after the results.", "structure": {"cell": {"a": 7.153, "c": 20.071}, "sites": [["Li", "6c", 0, 0, 0.3324], ["Nb", "3a", 0, 0, 0], ["I", "18f", 0.0022, 0.3204, 0.082]], "relaxed_in": "r²SCAN+rVV10", "starting_structure": "a calculated one, made by putting other elements into a structure from the Materials Project or the Crystallography Open Database and relaxing it with the learned potential PET-OMat"}, "ground_state": {"method": "r²SCAN+rVV10", "program": "dft", "energy_above_hull_meV_per_atom": 11, "magnetic_order": "ferromagnetic"}, "notes_on_the_results": {"notes": ["The anisotropy is not settled, since second variation couldn't be solved, and self-consistent runs alone aren't made for an order of so low a symmetry. The finest k-mesh has 60 points, with a smearing of 0.05 eV.", "The remaining notes are on the crystal's structure and ground state.", "A distortion to a lower symmetry strains the crystal by up to 0.5% and shifts atoms by up to 0.03 Å, which is averaged out in the structure that is given."]}, "run_times": {"this_calculation": ["r²SCAN single point with force-theorem magnetic anisotropy, stopped by an error (9 atoms, 60 k-points, spin-polarised): 2.3 min on 16 vCPUs (AMD EPYC).", "r²SCAN single point (9 atoms, 60 k-points, spin-polarised): 4.8 min on 16 vCPUs (Intel Xeon).", "pymatgen, Ewald sums of magnetic dipoles: 1 s on 4 vCPUs (Intel Xeon).", "Together these used 1.9 vCPU-hours."]}}